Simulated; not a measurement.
{"material": "Cu₃Au(111) on Sr-ended SrVO₃(001) (cubic perovskite structure)", "family": "metal films on metallic oxides", "design": {"metal": "Cu3Au(111)", "substrate": "SrVO3(001):Sr"}, "interface": "Cu₃Au(111) on Sr-ended SrVO₃(001) (cubic perovskite structure)", "metal_structure": "L1₂", "model": "A clean film on a clean face, at 0 K. It is strained to a common cell with at least six of its atoms to a layer, and never to a smaller one or a multiple of that, even where the two lattices match, so it usually meets the face at many different sites. The work of adhesion is the work to part them, or twice the metal's surface energy if that is less. The contact angle follows from it by the Young–Dupré equation.", "method": "r²SCAN+rVV10 with PAW, in the DFT code. The learned potential PET-MAD searched for the face's reconstruction and the film's placing, and DFT relaxed the lowest that it found, with the ceramic's lower half held and the film's outer layers rigid. There is no dipole correction. Each material's crystal, the ceramic's surface energy and the metal's were calculated once beforehand, and aren't among this design's timed runs. The crystals are from the DFT code, and a surface energy whose method isn't given above is from the DFT code.", "check_against_measurements": {"summary": "No measurement of wetting was found for these crystals, so the values are unchecked. On insulating oxides and halides, the same method's changes were 0.73 J/m² off, against 0.84 for predicting none.", "properties": {}}, "known_limit": "There is no Hubbard U, and no spin unless the metal is a magnet, so the oxide's metal ions at the cut face may be poorly described.", "warnings": ["This face's ending names its highest atoms, or an ionic crystal's highest cation, which needn't make up its whole outer plane.", "The film is perfectly ordered, and none of its elements is let gather at a face. Its contact angle is only formal."], "work_of_adhesion_J_per_m2": 1.1, "work_to_part_J_per_m2": 1.1, "work_to_part_before_sides_relax_J_per_m2": 1.38, "work_to_part_by_PET_MAD_J_per_m2": 0.76, "given_back_as_sides_relax_J_per_m2": {"film": 0.01, "ceramic": 0.27}, "contact_angle_degrees": 109, "metal_surface_energy_J_per_m2": 1.63, "ceramic_surface_energy_mean_of_both_faces_J_per_m2": 1.51, "first_layer_above_highest_ceramic_atom_angstrom": 3.07, "first_layer_to_nearest_ceramic_atom": {"Au–Sr": {"least_angstrom": 3.29, "mean_angstrom": 3.37, "film_atoms": 3, "film_atoms_near_the_least": 3, "near_means_within_angstrom": 0.35}, "Au–O": {"least_angstrom": 3.37, "mean_angstrom": 3.43, "film_atoms": 3, "film_atoms_near_the_least": 3, "near_means_within_angstrom": 0.35}, "Au–V": {"least_angstrom": 5.04, "mean_angstrom": 5.08, "film_atoms": 3, "film_atoms_near_the_least": 3, "near_means_within_angstrom": 0.35}, "Cu–Sr": {"least_angstrom": 3.17, "mean_angstrom": 3.48, "film_atoms": 9, "film_atoms_near_the_least": 6, "near_means_within_angstrom": 0.35}, "Cu–O": {"least_angstrom": 3.1, "mean_angstrom": 3.52, "film_atoms": 9, "film_atoms_near_the_least": 4, "near_means_within_angstrom": 0.35}, "Cu–V": {"least_angstrom": 4.9, "mean_angstrom": 5.2, "film_atoms": 9, "film_atoms_near_the_least": 6, "near_means_within_angstrom": 0.35}}, "in_the_top_angstrom_of_a_cell_of_the_bare_face": "1 O and 1 Sr", "area_angstrom2": 72.9, "film_principal_strains": [0.0274, -0.0113], "angle_as_laid_between_film_shortest_in_plane_bond_and_face_shortest_repeat_degrees": 14.0, "k_mesh": [5, 2, 1], "crystals": ["SrVO₃ is indexed in Pm-3m, with a = 3.818 Å, as DFT relaxed it. It started from the Crystallography Open Database's entry 1512117, which PET-MAD relaxed first.", "Cu₃Au is indexed in Pm-3m, with a = 3.716 Å, as DFT relaxed it. It started from the Crystallography Open Database's entry 9013496, which PET-MAD relaxed first."], "structure_relaxed_by_PET_MAD": {"cell_angstrom": [[3.818, 3.818, 0.0], [-11.453, 7.636, 0.0], [0.0, 0.0, 30.119]], "elements": ["Sr", "Sr", "Sr", "Sr", "Sr", "O", "O", "O", "O", "O", "V", "V", "V", "V", "V", "O", "O", "O", "O", "O", "O", "O", "O", "O", "O", "Sr", "Sr", "Sr", "Sr", "Sr", "O", "O", "O", "O", "O", "V", "V", "V", "V", "V", "O", "O", "O", "O", "O", "O", "O", "O", "O", "O", "Sr", "Sr", "Sr", "Sr", "Sr", "O", "O", "O", "O", "O", "V", "V", "V", "V", "V", "O", "O", "O", "O", "O", "O", "O", "O", "O", "O", "Cu", "Cu", "Cu", "Cu", "Cu", "Cu", "Cu", "Cu", "Cu", "Au", "Au", "Au", "Cu", "Cu", "Cu", "Cu", "Cu", "Cu", "Cu", "Cu", "Cu", "Au", "Au", "Au", "Cu", "Cu", "Cu", "Cu", "Cu", "Cu", "Cu", "Cu", "Cu", "Au", "Au", "Au", "Cu", "Cu", "Cu", "Cu", "Cu", "Cu", "Cu", "Cu", "Cu", "Au", "Au", "Au"], "positions_angstrom": [[-7.649, 7.643, 15.087], [-3.814, 3.826, 15.081], [-3.823, 7.646, 15.037], [-7.65, 11.455, 15.058], [-0.015, 3.826, 15.059], [-5.713, 5.75, 14.99], [-1.907, 1.89, 14.991], [-1.905, 5.749, 15.0], [-5.719, 9.537, 15.002], [-9.576, 9.539, 14.992], [-5.731, 5.734, 13.195], [-1.914, 1.912, 13.194], [-1.912, 5.735, 13.196], [-5.733, 9.548, 13.196], [-9.553, 9.547, 13.196], [-7.635, 5.731, 13.145], [-0.001, 5.732, 13.145], [-3.814, 5.731, 13.14], [-7.64, 9.545, 13.158], [-0.006, 1.912, 13.13], [-5.73, 7.642, 13.133], [-1.912, 3.822, 13.157], [-5.728, 3.827, 13.143], [-9.55, 7.634, 13.146], [1.906, 3.816, 13.136], [-7.639, 7.637, 11.222], [-3.82, 3.821, 11.222], [-3.821, 7.638, 11.219], [-0.003, 0.0, 11.219], [-0.002, 3.82, 11.22], [-5.726, 5.729, 11.224], [-1.914, 1.913, 11.225], [-1.907, 5.728, 11.228], [-5.73, 9.548, 11.227], [1.911, 1.906, 11.225], [-5.727, 5.727, 9.314], [-1.909, 1.909, 9.314], [-1.909, 5.727, 9.314], [-5.727, 9.545, 9.314], [1.909, 1.909, 9.314], [-7.636, 5.727, 9.314], [0.0, 5.727, 9.314], [-3.818, 5.727, 9.314], [-7.636, 9.545, 9.314], [0.0, 1.909, 9.314], [-5.727, 7.636, 9.314], [-1.909, 3.818, 9.314], [-5.727, 3.818, 9.314], [-9.545, 7.636, 9.314], [1.909, 3.818, 9.314], [-7.633, 7.635, 7.322], [-3.815, 3.817, 7.322], [-3.815, 7.635, 7.322], [-11.451, 7.635, 7.322], [0.003, 3.817, 7.322], [-5.725, 5.724, 7.396], [-1.907, 1.906, 7.396], [-1.907, 5.724, 7.396], [-5.725, 9.542, 7.396], [-9.543, 9.542, 7.396], [-5.725, 5.73, 5.61], [-1.907, 1.912, 5.61], [-1.907, 5.73, 5.61], [-5.725, 9.548, 5.61], [1.911, 1.912, 5.61], [-7.63, 5.73, 5.5], [0.006, 5.73, 5.5], [-3.812, 5.73, 5.5], [-7.63, 9.548, 5.5], [0.006, 1.912, 5.5], [-5.715, 7.629, 5.5], [-1.897, 3.811, 5.5], [-5.715, 3.811, 5.5], [-9.533, 7.629, 5.5], [1.92, 3.811, 5.5], [-3.709, 11.199, 18.289], [-13.874, 13.754, 18.164], [-8.784, 12.484, 18.208], [-6.134, 11.835, 18.22], [-12.521, 18.198, 18.22], [-11.236, 13.117, 18.221], [-5.516, 9.357, 18.115], [-11.875, 15.761, 18.284], [-6.779, 14.479, 18.227], [-8.065, 9.953, 18.088], [-14.445, 16.315, 18.09], [-9.353, 15.052, 18.083], [-6.633, 10.411, 20.317], [-13.029, 16.776, 20.35], [-11.739, 11.681, 20.33], [-9.164, 11.048, 20.332], [-4.085, 9.762, 20.338], [-10.431, 16.132, 20.343], [-4.717, 12.362, 20.349], [-14.898, 14.872, 20.316], [-9.809, 13.619, 20.331], [-7.269, 12.962, 20.321], [-5.988, 7.882, 20.324], [-12.367, 14.228, 20.326], [-5.812, 13.42, 22.474], [-15.993, 15.965, 22.474], [-10.902, 14.693, 22.474], [-7.084, 8.966, 22.474], [-13.448, 15.329, 22.474], [-8.357, 14.056, 22.474], [-7.721, 11.511, 22.474], [-14.084, 17.874, 22.474], [-12.811, 12.784, 22.474], [-5.176, 10.875, 22.474], [-11.539, 17.238, 22.474], [-10.266, 12.147, 22.474], [-3.691, 11.299, 24.619], [-13.872, 13.844, 24.619], [-8.781, 12.572, 24.619], [-6.236, 11.935, 24.619], [-12.599, 18.298, 24.619], [-11.327, 13.208, 24.619], [-5.6, 9.39, 24.619], [-11.963, 15.753, 24.619], [-6.872, 14.48, 24.619], [-8.145, 10.026, 24.619], [-14.508, 16.39, 24.619], [-9.418, 15.117, 24.619]]}, "structure_relaxed_by_DFT": {"cell_angstrom": [[3.818, 3.818, 0.0], [-11.453, 7.636, 0.0], [0.0, 0.0, 30.119]], "elements": ["Sr", "Sr", "Sr", "Sr", "Sr", "O", "O", "O", "O", "O", "V", "V", "V", "V", "V", "O", "O", "O", "O", "O", "O", "O", "O", "O", "O", "Sr", "Sr", "Sr", "Sr", "Sr", "O", "O", "O", "O", "O", "V", "V", "V", "V", "V", "O", "O", "O", "O", "O", "O", "O", "O", "O", "O", "Sr", "Sr", "Sr", "Sr", "Sr", "O", "O", "O", "O", "O", "V", "V", "V", "V", "V", "O", "O", "O", "O", "O", "O", "O", "O", "O", "O", "Cu", "Cu", "Cu", "Cu", "Cu", "Cu", "Cu", "Cu", "Cu", "Au", "Au", "Au", "Cu", "Cu", "Cu", "Cu", "Cu", "Cu", "Cu", "Cu", "Cu", "Au", "Au", "Au", "Cu", "Cu", "Cu", "Cu", "Cu", "Cu", "Cu", "Cu", "Cu", "Au", "Au", "Au", "Cu", "Cu", "Cu", "Cu", "Cu", "Cu", "Cu", "Cu", "Cu", "Au", "Au", "Au"], "positions_angstrom": [[-7.642, 7.636, 15.041], [-3.806, 3.827, 15.04], [-3.812, 7.64, 15.009], [-7.641, 11.44, 15.02], [-0.005, 3.818, 15.027], [-5.707, 5.753, 14.956], [-1.906, 1.882, 14.961], [-1.902, 5.755, 14.97], [-5.718, 9.528, 14.97], [-9.584, 9.534, 14.961], [-5.724, 5.73, 13.17], [-1.908, 1.906, 13.172], [-1.906, 5.731, 13.174], [-5.726, 9.541, 13.173], [-9.55, 9.542, 13.171], [-7.633, 5.728, 13.124], [0.001, 5.728, 13.124], [-3.811, 5.729, 13.118], [-7.64, 9.541, 13.139], [-0.006, 1.907, 13.107], [-5.726, 7.639, 13.109], [-1.908, 3.82, 13.142], [-5.723, 3.825, 13.121], [-9.547, 7.63, 13.126], [1.907, 3.811, 13.116], [-7.637, 7.636, 11.214], [-3.816, 3.819, 11.214], [-3.816, 7.636, 11.21], [-0.001, -0.002, 11.212], [-0.001, 3.818, 11.213], [-5.725, 5.728, 11.217], [-1.913, 1.912, 11.219], [-1.905, 5.726, 11.223], [-5.73, 9.547, 11.222], [1.912, 1.904, 11.22], [-5.727, 5.727, 9.314], [-1.909, 1.909, 9.314], [-1.909, 5.727, 9.314], [-5.727, 9.545, 9.314], [1.909, 1.909, 9.314], [-7.636, 5.727, 9.314], [0.0, 5.727, 9.314], [-3.818, 5.727, 9.314], [-7.636, 9.545, 9.314], [0.0, 1.909, 9.314], [-5.727, 7.636, 9.314], [-1.909, 3.818, 9.314], [-5.727, 3.818, 9.314], [-9.545, 7.636, 9.314], [1.909, 3.818, 9.314], [-7.633, 7.635, 7.322], [-3.815, 3.817, 7.322], [-3.815, 7.635, 7.322], [-11.451, 7.635, 7.322], [0.003, 3.817, 7.322], [-5.725, 5.724, 7.396], [-1.907, 1.906, 7.396], [-1.907, 5.724, 7.396], [-5.725, 9.542, 7.396], [-9.543, 9.542, 7.396], [-5.725, 5.73, 5.61], [-1.907, 1.912, 5.61], [-1.907, 5.73, 5.61], [-5.725, 9.548, 5.61], [1.911, 1.912, 5.61], [-7.63, 5.73, 5.5], [0.006, 5.73, 5.5], [-3.812, 5.73, 5.5], [-7.63, 9.548, 5.5], [0.006, 1.912, 5.5], [-5.715, 7.629, 5.5], [-1.897, 3.811, 5.5], [-5.715, 3.811, 5.5], [-9.533, 7.629, 5.5], [1.92, 3.811, 5.5], [-3.708, 11.214, 18.2], [-13.87, 13.768, 18.082], [-8.78, 12.49, 18.132], [-6.15, 11.849, 18.146], [-12.52, 18.204, 18.144], [-11.241, 13.123, 18.146], [-5.528, 9.381, 18.066], [-11.882, 15.762, 18.194], [-6.795, 14.493, 18.165], [-8.085, 9.961, 18.007], [-14.453, 16.327, 18.018], [-9.36, 15.058, 18.004], [-6.64, 10.412, 20.224], [-13.022, 16.78, 20.248], [-11.746, 11.685, 20.239], [-9.164, 11.047, 20.236], [-4.088, 9.765, 20.236], [-10.437, 16.138, 20.236], [-4.723, 12.352, 20.244], [-14.9, 14.875, 20.222], [-9.813, 13.612, 20.23], [-7.271, 12.966, 20.236], [-5.992, 7.882, 20.233], [-12.369, 14.231, 20.235], [-5.806, 13.412, 22.351], [-15.987, 15.957, 22.351], [-10.896, 14.685, 22.351], [-7.078, 8.958, 22.351], [-13.442, 15.321, 22.351], [-8.351, 14.048, 22.351], [-7.715, 11.503, 22.351], [-14.078, 17.866, 22.351], [-12.805, 12.776, 22.351], [-5.17, 10.867, 22.351], [-11.533, 17.23, 22.351], [-10.26, 12.139, 22.351], [-3.685, 11.291, 24.496], [-13.866, 13.836, 24.496], [-8.775, 12.564, 24.496], [-6.23, 11.927, 24.496], [-12.593, 18.29, 24.496], [-11.321, 13.2, 24.496], [-5.594, 9.382, 24.496], [-11.957, 15.745, 24.496], [-6.866, 14.472, 24.496], [-8.139, 10.018, 24.496], [-14.502, 16.381, 24.496], [-9.412, 15.109, 24.496]]}, "run_times": ["search of a film's placings with PET-MAD (123 atoms): 83 s on 16 vCPUs (Intel Xeon).", "r²SCAN+rVV10 relaxation of a slab, 5 runs (48 to 123 atoms): 55 to 397 s each on 16 vCPUs (AMD EPYC, Intel Xeon).", "r²SCAN+rVV10 relaxation of a joined cell (123 atoms): 341 s on 16 vCPUs (AMD EPYC).", "r²SCAN+rVV10 relaxation of a bare slab, 2 runs (75 atoms): 81 to 390 s each on 16 vCPUs (AMD EPYC, Intel Xeon).", "r²SCAN+rVV10 relaxation of a bare film in the DFT code, 2 runs (48 atoms): 77 to 178 s each on 16 vCPUs (AMD EPYC)."]}